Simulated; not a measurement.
{"material": "amorphous In₆₄Zn₃₆ oxide", "family": "amorphous oxide semiconductors", "design": {"base": "In", "second": "Zn", "second_percent": 36, "third": null, "third_percent": 0, "fourth": null, "fourth_percent": 0}, "nominal_atomic_percent": {"In": 27.59, "O": 56.9, "Zn": 15.52}, "method": "One cell of this glass, which learned potentials quenched from the melt and DFT then relaxed. One cell's values scatter about the glass's. Springs kept the hot anions from pairing. So fast a quench leaves more disorder than a real glass has, and the composition may really crystallise or unmix. VASP then calculated the cells in r²SCAN+rVV10 at one k-point, without spin. A cell counts as relaxed if no force is over 0.15 eV/Å. A learned potential proposes how the ions follow a strain or a field, and directions in which it slides are pinned. That can leave one cell's modulus a fifth too high. The moduli are Voigt's averages, an upper bound. Neighbours are counted within 1.32 times the cation's usual distance to its three nearest anions, and their means are over the cations. The mean bond length averages each kind of bond's median. The formation energy is from the elements' crystals and molecules, whose runs had their own cutoff and k-meshes, with no correction. The electrons' responses are plain r²SCAN's. ε∞ is from our DFT code, by perturbation theory on a 3×3×3 mesh, with the cells as VASP had relaxed them. The ions' part of κ is VASP's, with Born charges from a finite field at one k-point. The spectrum is VASP's, of independent electrons on a 3×3×3 mesh, with the empty bands raised by HSE06's shift. Tauc's line is fitted where α is 30,000 to 200,000 per cm, and no gap is given where it ends well below the cells' lowest transitions. The index is at 633 nm, from our DFT code's ε∞, with that spectrum's dispersion.", "check_against_measurements": {"summary": "Against measurements on dense films and bulk glasses of oxides and oxynitrides, this method's mean error, and its root-mean-square error in a change, were: density 1% low and 5% (45 cases); Young's modulus 18% low and 21% (29 cases); index 1% high and 3% (34 cases); dielectric constant κ 3% low and 37% (76 cases); Tauc gap 13% low and 23% (31 cases, and 1 with no value). Over amorphous materials of all sorts, they were 1% high and 2% for 50 bond lengths, and 1% high and 13% for 53 coordination numbers. No formation energy or thermal conductivity was compared. Those cases had ε∞ from VASP's finite field at one k-point, so the index and κ with our DFT code's ε∞ haven't been compared with measurements.", "properties": {"density": {"bar": "met", "least_change_taken_as_resolved": "12%"}, "Young's modulus": {"bar": "missed, with an error in a change of 21% (23% among films), against a bar of 11% and 64% for predicting no change", "least_change_taken_as_resolved": "26%"}, "refractive index": {"bar": "missed, with an error in a change of 4.1% among films, against a bar of 3.5% and 19% for predicting no change", "least_change_taken_as_resolved": "7%"}, "dielectric constant κ": {"bar": "missed, with an error in a change of 37% (45% among films), against a bar of 15% and 90% for predicting no change", "least_change_taken_as_resolved": "57%"}, "mean bond length": {"bar": "missed, with an error in a change of 2.7% among films, against a bar of 2% and 22% for predicting no change", "least_change_taken_as_resolved": "4%"}, "mean coordination number": {"bar": "missed, with an error in a change of 13% (15% among films), against a bar of 10% and 69% for predicting no change", "least_change_taken_as_resolved": "17%"}}}, "atoms_in_the_cell": {"In": 28, "O": 58, "Zn": 16}, "density_g_per_cm3": 6.621, "youngs_modulus_gpa": 116.651, "mean_coordination": 5.25, "mean_bond_length_angstrom": 2.116, "formation_energy_ev_per_atom": -1.706, "static_dielectric_constant": 15.208, "refractive_index": 2.228, "bulk_modulus_gpa": 119.98, "shear_modulus_gpa": 43.593, "electronic_dielectric_constant": 4.599, "hse06_gap_between_levels_at_gamma_ev": 1.943, "failures": [], "structure_from_the_learned_potential": {"cubic_cell_side_angstrom": 10.939, "positions_angstrom": {"In": [[5.675, 8.111, 7.148], [0.718, 5.674, 8.815], [5.041, 2.043, 7.111], [7.171, 10.85, 1.837], [2.988, 10.201, 7.28], [5.209, 10.392, 4.957], [2.169, 2.537, 8.693], [4.636, 2.599, 0.917], [4.864, 10.873, 9.8], [6.273, 5.812, 0.376], [2.513, 1.666, 4.189], [8.042, 0.047, 7.894], [5.121, 4.913, 8.454], [0.383, 3.427, 0.462], [8.546, 7.171, 8.339], [10.675, 6.715, 5.583], [9.421, 3.455, 8.1], [4.151, 9.878, 1.882], [9.734, 9.037, 1.853], [1.153, 8.322, 10.831], [2.966, 7.252, 3.104], [0.13, 3.629, 5.402], [1.697, 0.707, 1.126], [3.096, 5.202, 5.997], [6.632, 7.692, 3.815], [9.99, 0.57, 10.377], [0.122, 9.078, 7.767], [8.166, 2.958, 1.586]], "O": [[7.658, 6.194, 4.89], [8.966, 0.281, 6.036], [10.364, 5.27, 4.167], [7.554, 4.211, 10.886], [10.525, 7.51, 9.096], [1.894, 9.159, 8.841], [6.6, 1.707, 0.775], [2.021, 5.649, 1.958], [7.935, 9.125, 2.98], [6.211, 0.841, 8.486], [0.346, 1.662, 4.576], [7.002, 3.686, 3.286], [2.125, 3.74, 4.748], [2.739, 8.457, 1.331], [1.233, 7.662, 4.261], [4.726, 6.247, 10.05], [4.035, 5.685, 4.153], [4.725, 8.449, 3.332], [8.578, 10.132, 0.38], [6.534, 3.653, 7.486], [8.217, 1.308, 3.181], [9.712, 4.597, 1.71], [4.099, 9.01, 6.015], [7.476, 9.036, 8.456], [10.551, 7.292, 1.154], [10.342, 10.039, 3.59], [0.411, 2.59, 7.377], [5.463, 0.195, 3.039], [10.075, 10.723, 8.461], [2.089, 6.709, 9.998], [6.878, 6.24, 2.31], [1.73, 2.669, 1.91], [7.879, 7.019, 10.458], [1.962, 4.155, 9.994], [0.337, 10.119, 0.625], [4.592, 4.683, 1.364], [0.939, 1.619, 10.24], [3.673, 0.851, 5.736], [9.964, 1.812, 1.209], [1.114, 5.559, 6.732], [10.233, 4.503, 9.854], [6.269, 1.351, 5.503], [5.809, 9.737, 0.437], [1.122, 10.219, 6.218], [4.016, 6.47, 7.383], [6.707, 6.389, 7.684], [3.724, 0.645, 0.533], [6.816, 9.066, 5.507], [9.401, 5.484, 7.37], [3.611, 3.628, 7.364], [4.941, 3.126, 9.822], [9.013, 3.299, 5.947], [9.662, 8.296, 6.354], [3.482, 0.944, 8.446], [8.618, 1.881, 9.188], [4.154, 2.642, 3.074], [4.578, 9.154, 8.672], [2.344, 10.795, 3.056]], "Zn": [[8.423, 5.167, 3.451], [3.5, 7.589, 9.015], [7.278, 8.875, 10.423], [2.818, 4.164, 2.897], [10.152, 1.026, 3.124], [6.843, 2.605, 9.736], [5.525, 4.952, 3.156], [8.785, 9.569, 4.945], [10.842, 0.836, 6.439], [8.137, 1.817, 5.123], [1.186, 9.629, 4.285], [5.888, 2.103, 3.738], [7.567, 4.992, 6.391], [3.117, 5.424, 0.163], [9.178, 5.712, 0.153], [0.174, 5.92, 2.453]]}}, "structure_relaxed_by_dft": {"cubic_cell_side_angstrom": 10.918, "positions_angstrom": {"In": [[5.665, 8.099, 7.13], [0.713, 5.653, 8.793], [5.029, 2.037, 7.096], [7.148, 10.831, 1.83], [2.982, 10.183, 7.261], [5.186, 10.372, 4.938], [2.186, 2.541, 8.693], [4.606, 2.599, 0.909], [4.85, 10.858, 9.781], [6.268, 5.805, 0.377], [2.504, 1.663, 4.171], [8.02, 0.047, 7.861], [5.121, 4.912, 8.428], [0.383, 3.421, 0.475], [8.527, 7.17, 8.315], [10.613, 6.689, 5.578], [9.39, 3.449, 8.104], [4.133, 9.854, 1.872], [9.709, 9.026, 1.84], [1.139, 8.296, 10.804], [2.962, 7.23, 3.094], [0.146, 3.616, 5.417], [1.684, 0.691, 1.123], [3.087, 5.207, 5.982], [6.626, 7.674, 3.817], [9.973, 0.57, 10.344], [0.132, 9.05, 7.76], [8.144, 2.952, 1.569]], "O": [[7.728, 6.221, 4.885], [8.95, 0.29, 6.015], [10.36, 5.23, 4.167], [7.529, 4.195, 10.852], [10.503, 7.5, 9.101], [1.893, 9.168, 8.85], [6.566, 1.707, 0.772], [2.021, 5.636, 1.949], [7.914, 9.107, 2.967], [6.2, 0.838, 8.468], [0.348, 1.658, 4.576], [6.998, 3.68, 3.291], [2.134, 3.737, 4.741], [2.727, 8.426, 1.318], [1.216, 7.618, 4.245], [4.73, 6.245, 10.023], [4.052, 5.696, 4.16], [4.72, 8.414, 3.309], [8.553, 10.128, 0.37], [6.539, 3.634, 7.481], [8.192, 1.306, 3.168], [9.689, 4.578, 1.711], [4.077, 8.982, 5.985], [7.45, 9.021, 8.432], [10.511, 7.261, 1.151], [10.324, 10.013, 3.581], [0.415, 2.599, 7.383], [5.443, 0.19, 3.027], [10.056, 10.699, 8.428], [2.08, 6.689, 9.97], [6.877, 6.229, 2.311], [1.729, 2.65, 1.914], [7.86, 7.008, 10.429], [1.965, 4.143, 10.0], [0.323, 10.086, 0.623], [4.592, 4.682, 1.362], [0.939, 1.614, 10.219], [3.653, 0.849, 5.725], [9.948, 1.803, 1.211], [1.112, 5.556, 6.713], [10.212, 4.497, 9.852], [6.255, 1.345, 5.497], [5.785, 9.717, 0.439], [1.118, 10.184, 6.211], [4.008, 6.469, 7.366], [6.701, 6.37, 7.641], [3.705, 0.646, 0.526], [6.799, 9.057, 5.498], [9.411, 5.48, 7.374], [3.61, 3.629, 7.34], [4.895, 3.119, 9.794], [8.994, 3.309, 5.946], [9.63, 8.281, 6.365], [3.478, 0.943, 8.429], [8.602, 1.869, 9.175], [4.145, 2.632, 3.066], [4.573, 9.145, 8.644], [2.343, 10.761, 3.051]], "Zn": [[8.429, 5.153, 3.433], [3.49, 7.585, 9.006], [7.256, 8.863, 10.401], [2.815, 4.153, 2.889], [10.133, 1.026, 3.126], [6.814, 2.598, 9.701], [5.514, 4.933, 3.152], [8.768, 9.56, 4.929], [10.821, 0.827, 6.449], [8.118, 1.829, 5.109], [1.185, 9.6, 4.283], [5.875, 2.091, 3.721], [7.573, 4.975, 6.361], [3.12, 5.419, 0.159], [9.191, 5.745, 0.169], [0.183, 5.914, 2.471]]}}, "run_times": ["r²SCAN response to a field in our DFT code, 4 runs (100 to 102 atoms): 30 to 31 s each on one H100."]}